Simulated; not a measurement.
{"formula": "TlSbP2Se6", "space_group": "P2_1", "property": "point defect", "of": {"defect": "N on Se's site", "site": ["Se", "2a", 0.1533, 0.4147, 0.5238]}, "method": {"name": "DD-RSH-CAM supercell at one k-point, with the atoms held where r²SCAN+rVV10 left them after a search in PBEsol, and corrected for its size", "program": "VASP 6.6.1, with our DFT code for the band gap and the permittivities, and pydefect 0.10.1 for the correction", "known_error": "Four deep acceptors' levels were 0.4 to 1.2 eV deeper than measured."}, "notes": ["Only the nearest neighbours are listed, so longer bonds may be left out.", "The remaining notes are on the crystal's structure and ground state.", "The gap in r²SCAN+rVV10 is typically 20 to 30% too narrow, by our tests."], "caution": "Some of these results are doubtful; see the notes after them.", "structure": {"cell": {"a": 6.867, "b": 7.917, "c": 9.946, "beta": 90.57}, "sites": [["Tl", "2a", 0.1873, 0, 0.0028], ["Sb", "2a", 0.3176, 0.7172, 0.4847], ["P", "2a", 0.1943, 0.2945, 0.3213], ["P", "2a", 0.3017, 0.5068, 0.1902], ["Se", "2a", 0.0768, 0.7011, 0.7634], ["Se", "2a", 0.086, 0.7041, 0.2254], ["Se", "2a", 0.1533, 0.4147, 0.5238], ["Se", "2a", 0.3394, 0.4115, 0.9924], ["Se", "2a", 0.4214, 0.0967, 0.3208], ["Se", "2a", 0.4315, 0.0873, 0.6967]], "relaxed_in": "r²SCAN+rVV10", "starting_structure": "a calculated one from the Materials Project"}, "values": {"host_band_gap_eV": 2.17, "stable_charges": null, "transition_levels": [{"charges": "0/-1", "above_valence_band_eV": null, "below_conduction_band_eV": null}, {"charges": "-1/-3", "above_valence_band_eV": null, "below_conduction_band_eV": null}]}, "ground_state": {"method": "r²SCAN+rVV10", "program": "our DFT code", "energy_above_hull_meV_per_atom": 0, "magnetic_order": "none"}, "notes_on_the_results": {"notes": ["Charges from +3 to −3 were calculated, in a supercell of 60 atoms whose images lie 10.5 Å apart. There, at one mean-value k-point, away from Γ, VASP relaxed 27 defect structures with PBEsol, and then, with r²SCAN+rVV10, the best at each charge that the defect held. A relaxation stops, often at its first step in the second functional, once it is predicted to gain under 4 meV more in the first or 8 meV in the second, and that gain is counted. One that runs out of steps may have up to 50 meV left. The size correction (after Kumagai and Oba) uses a static permittivity of 14 to 27 by axis. Of three sites it is on the one that is lowest at a charge of −1, by 0.26 and 0.70 eV in PBEsol. Its other charges were started only there, and on another site its levels may differ. Of the six sites that Se has, only three were calculated.", "VASP then ran DD-RSH-CAM on five of the defect's structures and on the perfect cell, with the atoms held. Those are the states that were stable in r²SCAN or might become so, and the hybrid hasn't tested any other charge. The valence-band top is the perfect cell's highest level, moved by r²SCAN's step from its k-point to the true top, and the gap of 2.2 eV is DD-RSH-CAM's by our DFT code. These values leave out spin–orbit coupling, which narrows the ground state's gap by 0.08 eV. DD-RSH-CAM's share of exact exchange falls from 100% at short range to 12% at long range, which is the inverse of the crystal's electronic permittivity, and is half way between at 0.4 Å.", "The study in r²SCAN has these doubts. At a charge of −3, but for the move of the conduction-band bottom to HSE06's, electrons are bound hardly more deeply than in the perfect crystal, if at all, and may lie on the host. So that charge isn't counted. Whether a charge more negative than −1 is stable isn't known, since that turns on an energy that this method can't give. The hybrid ran only on its structures, so a level beside a charge of −3 isn't settled here either.", "As the Fermi level rises through the gap, the defect's charge seems to go from 0 to −1, then −3. (0/−1) isn't settled: at a charge of 0, its hole might trap itself in so polar a crystal, and no distortion that would trap it was calculated. (−1/−3) isn't settled, and came out 1.82 eV above the valence-band top and 0.35 eV below the conduction-band bottom. It takes more than one electron at once (negative U), and there the charge −2 lies 0.19 eV higher. It isn't known whether the defect can turn positive.", "Counting from the valence-band top, the study from r²SCAN+rVV10's energies, in HSE06's gap of 2.1 eV, has (0/−1) not settled; (−1/−3) at 1.61 eV. That puts (−1/−3) 0.46 eV below HSE06's conduction-band bottom. Not all of that study's levels are settled.", "At a charge of −1, it has 1 P at 1.64 Å and 1 Sb at 2.13 Å, where Se had 1 P at 2.25 Å and 1 Sb at 2.68 Å, and lies 1.1 Å off the site. At a charge of −3, it has 1 P at 1.68 Å and 1 Sb at 2.11 Å, where Se had 1 P at 2.25 Å and 1 Sb at 2.68 Å, and lies 1.1 Å off the site, and one Sb atom has moved 1.1 Å off its site.", "At a charge of −3, DD-RSH-CAM leaves a force of 0.9 eV/Å, net of any in the perfect cell, on an atom, so that state might gain up to some tenths of an eV by relaxing."]}, "run_times": {"this_property": ["Our DFT code, r²SCAN DFPT permittivity and Born charges with their ground state (20 atoms, 36 k-points, further k-points of its own for the field's response): 72 s on 16 vCPUs (AMD EPYC).", "Our DFT code, RPA@r²SCAN dielectric matrix at one q-point with its ground state (20 atoms, 2 k-points, 2,256 empty bands, 100 eV screening cutoff): 65 s on 16 vCPUs (AMD EPYC).", "Our DFT code, DD-RSH-CAM single point (20 atoms, 24 k-points): 4.3 min on 32 vCPUs (Intel Xeon).", "Our DFT code, DD-RSH-CAM's screened stand-in single point with band energies (20 atoms, 24 k-points, bands at 4 k-points): 5.0 min on 32 vCPUs (Intel Xeon).", "Our DFT code, r²SCAN single point (20 atoms, 24 k-points): 30 s on 4 vCPUs (AMD EPYC).", "Our DFT code, r²SCAN single point (20 atoms, 72 k-points): 20 s on 16 vCPUs (AMD EPYC).", "Our DFT code, r²SCAN single point with band energies, 3 runs (20 atoms, 24 k-points): from 17 s (bands at 20 k-points) to 26 s (bands at 54 k-points) on 16 vCPUs (AMD EPYC), summing to 62 s.", "Our DFT code, r²SCAN single point with band energies (20 atoms, 36 k-points, bands at 4 k-points): 58 s on 4 vCPUs (Intel Xeon).", "Our DFT code, HSE06 single point with band energies (20 atoms, 24 k-points, bands at 4 k-points): 6.2 min on 32 vCPUs (Intel Xeon).", "Our DFT code, r²SCAN DFPT Γ-point phonons, permittivity and Born charges with their ground state (20 atoms, 36 k-points, further k-points of its own for the field's response): 3.2 min on 16 vCPUs (Intel Xeon).", "pydefect, finite-size charge corrections, 50 runs: 1 to 8 s each on 4 vCPUs, summing to 2.2 min.", "Its runs, timed or not, include those on the perfect crystal, and the semilocal search for the defect's structures."]}}